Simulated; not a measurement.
{"formula": "GaN", "crystal": "GaN", "space_group": "P6_3mc", "property": "how much a point defect lowers the lattice thermal conductivity", "of": {"defect": "Sr on Ga's site", "site": "2b (0.3333, 0.6667, 0)", "charge": -1, "unpaired_electrons": 0, "guest's_distance_from_that_site_in_r²SCAN_Å": 0.01, "masses_amu": {"Sr": 87.6, "Ga": 69.7}, "1e20_per_cm3_as_percent_of_the_atoms": 0.11}, "series": ["Defects on Ga's site in GaN, at a charge of −1, as scatterers of heat", "Sr on Ga's site in GaN, at each charge, as a scatterer of heat", "Sr on Ga's site in different crystals, at a charge of −1, as a scatterer of heat"], "method": {"programs": "VASP 6.6.1 for the forces, phono3py 4.13 for three-phonon scattering and the Boltzmann equation, FourPhonon 1.3 for four-phonon scattering, and our own scripts for the sum over the three lowest branches, isotope scattering (by Tamura's formula), relaxations, force constants and T-matrix", "steps": ["The defect's spin and starting structure were taken from a separate search of ours in VASP, among several structures. By that search's energies in r²SCAN, set against HSE06's band edges, this is its stable charge for Fermi levels from 0.98 to 3.21 eV above the valence-band top, in a gap of 3.21 eV.", "It was relaxed in r²SCAN in supercells of 72 and 192 sites, and from r²SCAN's structure in HSE06 and in PBEsol in 72, each at that method's own lattice constants, in a uniform background charge. Since one k-point can distort a defect in the small supercell, r²SCAN relaxed it there with 3 symmetric ones, and the force that one alone then leaves was taken out of the other two methods' relaxations. Its distances and stretching constants are given for the large supercell in r²SCAN, and for the small one in the other two.", "In each of those, force constants were calculated for the guest and its first neighbours, and for any far-moved or spin-bearing atoms and their neighbours, by moves of ±0.02 Å, with symmetry used for equivalent atoms. In r²SCAN's small supercell that was done for the nearest 18 atoms, out to about the second neighbours, and every method takes the outer ones' part from there. HSE06 and PBEsol take the change from the small supercell to the large one from r²SCAN. Further out, to about 9 Å, the change in the force constants comes from the defect's strain and the pure crystal's third-order constants.", "Each phonon's rate of scattering is the T-matrix's, which holds to all orders for one defect in an endless crystal (after Mingo and others, 2010). It's averaged over the defect's orientations, multiplied by the concentration, and added to the phonon's other rates. A rate that is given for a frequency is a weighted mean over the phonons within about 12% of it, each scaled to it as the fourth power (or within about 20% and as the square, for the pure crystal's). So near a sharp resonance it can be far from the rate at that very frequency. Mass and bonds interfere, so their separate parts don't add up to the whole. A resonance here is a frequency at which one scattering channel's phase shift rises through an odd multiple of π/2, where that channel scatters as strongly as it can. It may be sharp or very broad, and is counted only if the shift goes on by at least 0.1π before it falls back. The shifts are found with the crystal's spectrum smoothed over about 0.2% of its highest frequency, so a resonance that needs a sharper feature of that spectrum, such as a flat band's edge, isn't counted. In 200 tests on coarser grids of frequencies and wavevectors, 96% gave the same result within 3%. In the others the lowest resonance moved by up to 60%, or was found on only one grid.", "The pure crystal was relaxed in each method, at 0 K and with no thermal expansion. HSE06's was relaxed in r²SCAN with the hybrid's change in the forces and stress added, as found in a supercell of 72 atoms.", "Its harmonic force constants come from moving each atom by ±0.02 Å, in r²SCAN in a supercell of 192 atoms. HSE06's and PBEsol's are those, plus the method's own difference from r²SCAN in 72 atoms. Each supercell has one k-point, away from Γ, and a cutoff of 420 eV. The dipoles' long-range part has VASP's Born charges in PBEsol, and the electronic permittivity in r²SCAN from our DFT code. It's multiplied by 1.05 in HSE06 and 0.91 in PBEsol, as fitted to their distant force constants.", "Its third- and fourth-order constants were fitted to the forces in small, randomly shaken supercells, in r²SCAN and in PBEsol. HSE06 has no fit of its own. It takes r²SCAN's, with the third order multiplied by 0.99, the ratio of the two methods' cubic forces in one shaken supercell.", "The conductivity is the lattice's alone, with three-phonon, four-phonon and natural isotope scattering, and is a mean over directions unless one is named. Relaxation times were summed over a mesh of 10,935 wavevectors, except in the three lowest branches, which our own script summed over 6,000 distinct ones that crowd towards Γ. There the three- and four-phonon rates are interpolated, with the three-phonon ones near Γ calculated on meshes two and four times as fine. For longer waves than were calculated, both are taken to fall as the square of the frequency. What the full solution of the Boltzmann equation adds to the relaxation times' result was taken from a mesh of 2,025 wavevectors, and the tunnelling between branches was added."], "known_error": "This method missed our pass mark against measurements at 300 K. For 11 impurities that give few free carriers, r²SCAN's added thermal resistivity is typically off by a factor of 1.6, either way, where the mark was 1.5. The worst three are off by 2.5 to 3, and the conductivity itself typically by 22%. Of 21 pairs of their samples that differ clearly, 15 are in the right order. A twelfth impurity gave no result. It's much worse for dopants that give free carriers. For five in Si, 3C-SiC and GaN, the measured added resistivity is typically four times r²SCAN's, and can be far more, probably because the carriers' own scattering is left out. So these values aren't those of a crystal with that many free carriers. The change in the force constants is cut off beyond the nearest atoms, in every method alike. Against r²SCAN's own forces for a frozen sound wave, on ten dopants, that put the bonds' part of the scattering off by about 10% in the middle of the acoustic band, and by a typical factor of 1.5 (2.7 at worst) at the lowest frequencies tested, either way. Against published calculations of 12 defects, r²SCAN's added resistivity is within 40% for nine. For three shallow dopants it's about two to four times smaller than theirs, which we haven't explained."}, "results": {"r²SCAN": {"mean_conductivity_at_300_K_without_free_carriers_W_per_m_K": {"pure": 236, "1e17 per cm³": 235, "1e18 per cm³": 227, "1e19 per cm³": 187, "1e20 per cm³": 96.2, "1e21 per cm³": 30.1}, "defects_per_cm3_that_lower_it_by": {"a tenth": 3.3e+18, "half": 6e+19}, "with_1e20_defects_per_cm3": {"fall_at_300_K_percent": 59, "added_thermal_resistivity_at_300_K_m_K_per_kW": 6.2, "conductivity_at_300_K_with_part_of_the_scattering_W_per_m_K": {"the change of mass alone": 213, "the change of the bonds alone": 101}, "other_conductivities_W_per_m_K": {"across c, at 300 K": {"pure": 234, "with_defects": 95.5}, "along c, at 300 K": {"pure": 241, "with_defects": 97.5}, "at 200 K": {"pure": 388, "with_defects": 127}, "at 400 K": {"pure": 169, "with_defects": 79.2}, "at 600 K": {"pure": 106, "with_defects": 59.2}, "with boundaries that limit free paths to 20 nm, at 300 K": {"pure": 21.3, "with_defects": 16.3}, "with boundaries that limit free paths to 100 nm, at 300 K": {"pure": 61.5, "with_defects": 35.3}, "with boundaries that limit free paths to 1000 nm, at 300 K": {"pure": 147, "with_defects": 60.1}}, "below_which_half_of_the_heat_is_carried_by_relaxation_times_at_300_K": {"frequency_THz": {"pure": 3.5}, "free_path_nm": {"pure": 350}}, "mean_scattering_rates_of_phonons_at_300_K_per_ns": {"1 THz": {"by_the_defects": 0.32, "by_their_mass_alone": 0.0031, "by_their_bonds_alone": 0.3, "in_the_pure_crystal": 1.3}, "1.5 THz": {"by_the_defects": 2.1, "by_their_mass_alone": 0.017, "by_their_bonds_alone": 1.8, "in_the_pure_crystal": 2.2}, "2 THz": {"by_the_defects": 13, "by_their_mass_alone": 0.058, "by_their_bonds_alone": 8.8, "in_the_pure_crystal": 3.9}, "3 THz": {"by_the_defects": 240, "by_their_mass_alone": 0.42, "by_their_bonds_alone": 220, "in_the_pure_crystal": 12}, "4 THz": {"by_the_defects": 68, "by_their_mass_alone": 3.1, "by_their_bonds_alone": 76, "in_the_pure_crystal": 30}, "6 THz": {"by_the_defects": 43, "by_their_mass_alone": 6.3, "by_their_bonds_alone": 39, "in_the_pure_crystal": 27}}}, "lowest_resonance": {"frequency_THz": 2.8}, "the_guest's_neighbours": [{"to": "3 N", "distance_Å": 2.32, "stretching_constant_eV_per_Å2": 8.3}, {"to": "1 N", "distance_Å": 2.35, "stretching_constant_eV_per_Å2": 7.4}], "Ga's_neighbours_in_the_pure_crystal": [{"to": "4 N", "distance_Å": 1.95, "stretching_constant_eV_per_Å2": 8.2}], "principal_stiffnesses_against_moving_that_atom_alone_eV_per_Å2": {"Sr": [14.5, 15.6, 15.6], "Ga in the pure crystal": [18.7, 19.2, 19.2]}}, "HSE06": {"mean_conductivity_at_300_K_without_free_carriers_W_per_m_K": {"pure": 234, "1e17 per cm³": 234, "1e18 per cm³": 226, "1e19 per cm³": 187, "1e20 per cm³": 97.8, "1e21 per cm³": 31.5}, "defects_per_cm3_that_lower_it_by": {"a tenth": 3.5e+18, "half": 6.3e+19}, "with_1e20_defects_per_cm3": {"fall_at_300_K_percent": 58, "added_thermal_resistivity_at_300_K_m_K_per_kW": 6.0, "conductivity_at_300_K_with_part_of_the_scattering_W_per_m_K": {"the change of mass alone": 213, "the change of the bonds alone": 103}, "other_conductivities_W_per_m_K": {"across c, at 300 K": {"pure": 235, "with_defects": 98.0}, "along c, at 300 K": {"pure": 234, "with_defects": 97.3}, "at 200 K": {"pure": 390, "with_defects": 131}, "at 400 K": {"pure": 167, "with_defects": 79.8}, "at 600 K": {"pure": 104, "with_defects": 59.2}, "with boundaries that limit free paths to 20 nm, at 300 K": {"pure": 21.5, "with_defects": 16.4}, "with boundaries that limit free paths to 100 nm, at 300 K": {"pure": 60.9, "with_defects": 35.1}, "with boundaries that limit free paths to 1000 nm, at 300 K": {"pure": 144, "with_defects": 59.3}}, "below_which_half_of_the_heat_is_carried_by_relaxation_times_at_300_K": {"frequency_THz": {"pure": 3.4}, "free_path_nm": {"pure": 370}}, "mean_scattering_rates_of_phonons_at_300_K_per_ns": {"1 THz": {"by_the_defects": 0.3, "by_their_mass_alone": 0.0029, "by_their_bonds_alone": 0.28, "in_the_pure_crystal": 1.2}, "1.5 THz": {"by_the_defects": 2.0, "by_their_mass_alone": 0.016, "by_their_bonds_alone": 1.7, "in_the_pure_crystal": 2.1}, "2 THz": {"by_the_defects": 11, "by_their_mass_alone": 0.055, "by_their_bonds_alone": 7.9, "in_the_pure_crystal": 3.9}, "3 THz": {"by_the_defects": 250, "by_their_mass_alone": 0.4, "by_their_bonds_alone": 200, "in_the_pure_crystal": 12}, "4 THz": {"by_the_defects": 70, "by_their_mass_alone": 2.8, "by_their_bonds_alone": 81, "in_the_pure_crystal": 30}, "6 THz": {"by_the_defects": 45, "by_their_mass_alone": 6.6, "by_their_bonds_alone": 40, "in_the_pure_crystal": 29}}}, "lowest_resonance": {"frequency_THz": 2.9}, "the_guest's_neighbours": [{"to": "3 N", "distance_Å": 2.29, "stretching_constant_eV_per_Å2": 9.1}, {"to": "1 N", "distance_Å": 2.33, "stretching_constant_eV_per_Å2": 7.8}], "Ga's_neighbours_in_the_pure_crystal": [{"to": "3 N", "distance_Å": 1.94, "stretching_constant_eV_per_Å2": 8.1}, {"to": "1 N", "distance_Å": 1.95, "stretching_constant_eV_per_Å2": 7.6}], "principal_stiffnesses_against_moving_that_atom_alone_eV_per_Å2": {"Sr": [14.6, 15.9, 15.9], "Ga in the pure crystal": [18.4, 19.4, 19.4]}}, "PBEsol": {"mean_conductivity_at_300_K_without_free_carriers_W_per_m_K": {"pure": 221, "1e17 per cm³": 220, "1e18 per cm³": 213, "1e19 per cm³": 177, "1e20 per cm³": 93.3, "1e21 per cm³": 29.8}, "defects_per_cm3_that_lower_it_by": {"a tenth": 3.6e+18, "half": 6.5e+19}, "with_1e20_defects_per_cm3": {"fall_at_300_K_percent": 58, "added_thermal_resistivity_at_300_K_m_K_per_kW": 6.2, "conductivity_at_300_K_with_part_of_the_scattering_W_per_m_K": {"the change of mass alone": 201, "the change of the bonds alone": 98.1}, "other_conductivities_W_per_m_K": {"across c, at 300 K": {"pure": 220, "with_defects": 92.9}, "along c, at 300 K": {"pure": 223, "with_defects": 94.0}, "at 200 K": {"pure": 367, "with_defects": 124}, "at 400 K": {"pure": 157, "with_defects": 76.2}, "at 600 K": {"pure": 97.0, "with_defects": 56.2}, "with boundaries that limit free paths to 20 nm, at 300 K": {"pure": 20.6, "with_defects": 15.9}, "with boundaries that limit free paths to 100 nm, at 300 K": {"pure": 58.6, "with_defects": 34.2}, "with boundaries that limit free paths to 1000 nm, at 300 K": {"pure": 138, "with_defects": 58.1}}, "below_which_half_of_the_heat_is_carried_by_relaxation_times_at_300_K": {"frequency_THz": {"pure": 3.4}, "free_path_nm": {"pure": 350}}, "mean_scattering_rates_of_phonons_at_300_K_per_ns": {"1 THz": {"by_the_defects": 0.34, "by_their_mass_alone": 0.0033, "by_their_bonds_alone": 0.32, "in_the_pure_crystal": 1.3}, "1.5 THz": {"by_the_defects": 2.3, "by_their_mass_alone": 0.018, "by_their_bonds_alone": 2.0, "in_the_pure_crystal": 2.4}, "2 THz": {"by_the_defects": 15, "by_their_mass_alone": 0.063, "by_their_bonds_alone": 10, "in_the_pure_crystal": 4.1}, "3 THz": {"by_the_defects": 190, "by_their_mass_alone": 0.48, "by_their_bonds_alone": 210, "in_the_pure_crystal": 13}, "4 THz": {"by_the_defects": 63, "by_their_mass_alone": 3.9, "by_their_bonds_alone": 69, "in_the_pure_crystal": 33}, "6 THz": {"by_the_defects": 40, "by_their_mass_alone": 5.8, "by_their_bonds_alone": 35, "in_the_pure_crystal": 29}}}, "lowest_resonance": {"frequency_THz": 2.7}, "the_guest's_neighbours": [{"to": "3 N", "distance_Å": 2.29, "stretching_constant_eV_per_Å2": 8.8}, {"to": "1 N", "distance_Å": 2.33, "stretching_constant_eV_per_Å2": 7.6}], "Ga's_neighbours_in_the_pure_crystal": [{"to": "4 N", "distance_Å": 1.95, "stretching_constant_eV_per_Å2": 7.9}], "principal_stiffnesses_against_moving_that_atom_alone_eV_per_Å2": {"Sr": [14.1, 15.2, 15.2], "Ga in the pure crystal": [17.7, 18.4, 18.4]}}}, "agreement": "At 300 K, 1e20 of these defects per cm³ lower the mean conductivity by 59% in r²SCAN, 58% in HSE06 and 58% in PBEsol. So the methods agree closely on the added resistivity, whose largest value is 1.04 times the smallest. Beside that of the Ga that it replaces, the guest's mean stiffness is 20% lower in r²SCAN, 19% lower in HSE06 and 18% lower in PBEsol. In every method the change of the bonds alone scatters more than that of mass. The lowest resonance is at 2.8 THz in r²SCAN, 2.9 THz in HSE06 and 2.7 THz in PBEsol.", "structure": {"host": {"cell_in_Å": {"r²SCAN": {"a": 3.189, "c": 5.193}, "HSE06": {"a": 3.184, "c": 5.18}, "PBEsol": {"a": 3.181, "c": 5.182}}, "sites_in_r²SCAN": [["Ga", "2b", 0.3333, 0.6667, 0.0], ["N", "2b", 0.3333, 0.6667, 0.3768]], "starting_structure": "a calculated one from the Materials Project"}, "the_guest's_place_in_r²SCAN_as_fractions_of_the_cell": [0.333, 0.666, 0.999], "nearby_atoms_in_r²SCAN_in_Å_from_the_guest_with_x_along_a_and_y_in_the_plane_of_a_and_b": [["Sr", 0.0, 0.0, 0.0], ["N", 1.9, -1.09, -0.77], ["N", -1.9, -1.09, -0.77], ["N", 0.0, 2.2, -0.77], ["N", 0.0, 0.0, 2.35], ["N", 0.0, 0.0, -3.18], ["Ga", 1.65, -2.8, -0.01], ["Ga", -3.24, -0.02, -0.01], ["Ga", -1.64, -2.8, -0.01], ["Ga", 1.65, -0.95, -2.63], ["Ga", -1.6, 2.82, -0.01], ["Ga", 0.0, 1.91, -2.63], ["Ga", 3.25, -0.02, -0.01], ["Ga", 1.6, 2.82, -0.01], ["Ga", -1.65, -0.95, -2.63], ["Ga", 1.61, -0.93, 2.68], ["Ga", 0.0, 1.86, 2.68], ["Ga", -1.61, -0.93, 2.68]]}, "notes": {"on all the methods": ["These values are for this defect alone, spread at random, with no clusters or precipitates. The higher concentrations may be far more than the crystal can dissolve.", "A charged defect comes with free carriers or with other defects that balance its charge, and their own scattering is left out, as is any heat that carriers conduct. For a shallow dopant, the free carriers can scatter more than the dopant does.", "The charge's pull on the ions is included only within the supercell. In 16 tests in r²SCAN, carrying it on to 11 Å by Coulomb's law typically raised the added resistivity by about 10% (from −4 to +21%), so it's probably a little low here, unless other charges screen that pull. The rates at the lowest frequencies typically rose by half, and at most nearly threefold, while some others fell. In 56 more tests it moved the lowest resonance by over 10% in about a tenth, and at most by a factor of two.", "Spin–orbit coupling is left out.", "In r²SCAN, the added resistivity at 1e20 per cm³ changes by 1.7% without the finest mesh of wavevectors, by relaxation times, and by 1.5% if the second neighbours' own force constants come from the strain alone.", "In the small supercell, one k-point leaves a force of up to 0.13 eV/Å in r²SCAN on the structure that was relaxed with several. So the defect feels its periodic images strongly there, and the other methods' differences from r²SCAN are less sure.", "The pure crystal's own force constants and scattering rates were calculated once beforehand, in 599 core-hours, which the runs below leave out.", "VASP prints its BRMIX warning once in a charged cell's first, rough run, since that starts from neutral atoms' density. That one is harmless."]}, "run_times": ["r²SCAN relaxation in VASP, 2 runs (72 to 192 atoms): 961 to 3,478 s each on 32 vCPUs (AMD EPYC).", "r²SCAN relaxation in VASP (72 atoms): 289 s on 16 vCPUs (AMD EPYC).", "r²SCAN force constants in VASP, 2 runs (72 atoms): 2,164 to 2,181 s each on 16 vCPUs (AMD EPYC, Intel Xeon).", "the change in the force constants, and the supercell's stability, 4 runs: 2 s each on 4 vCPUs (AMD EPYC).", "r²SCAN force constants in VASP, 6 runs (192 atoms): 2,920 to 5,059 s each on 32 vCPUs (AMD EPYC, Intel Xeon).", "the T-matrix, and the Boltzmann equation in phono3py, 3 runs: 285 to 294 s each on 16 vCPUs (AMD EPYC).", "the scattering's phase shifts, for any resonances, 3 runs: 49 to 83 s each on 16 vCPUs (AMD EPYC, Intel Xeon).", "HSE06 relaxation in VASP (72 atoms): 757 s on 32 vCPUs (AMD EPYC).", "HSE06 force constants in VASP, 4 runs (72 atoms): 1,647 to 2,339 s each on 32 vCPUs (AMD EPYC, Intel Xeon).", "PBEsol relaxation in VASP (72 atoms): 155 s on 16 vCPUs (Intel Xeon).", "PBEsol force constants in VASP (72 atoms): 1,224 s on 16 vCPUs (AMD EPYC)."]}